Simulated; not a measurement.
{"formula": "LiCoF4", "space_group": "P2_1/c", "property": "infrared spectrum", "method": {"name": "r²SCAN+U (U = 2.3 eV on Co), from the harmonic vibrations at Γ and the Born charges, with those charges from Berry phases, and with the electronic permittivity in HSE06", "program": "dft", "known_error": "In our tests of r²SCAN on 200 measured infrared and Raman lines of 41 crystals, half of the frequencies were within 1.6% and nine in ten within 7%, soft ones worst, but no intensity was compared with a measurement; none of those tests was on a magnet."}, "notes": ["In our tests HSE06's electronic permittivity was 5% below the measured one in MnO, and 7 to 25% below PBEsol+U's in four oxides.", "By symmetry, the optical modes are 6Ag + 6Bg, seen in Raman spectra alone; and 11Au + 10Bu, seen in infrared spectra alone.", "Only a few kinds of bond are examined in naming a mode's motion, so it may also stretch others.", "The lines are at their harmonic, transverse frequencies. Stability away from Γ wasn't calculated. Intensities are areas, averaged over directions and for a mole of the formula as it's written. A relative one has the largest as 100, and is null where symmetry forbids the line. Brackets give the direction of the field that is absorbed. Only the main shares of the kinetic energy are given.", "The remaining notes are on the crystal's structure and ground state.", "In our tests on five chlorides and bromides, the gap in r²SCAN with a U was up to 1.5 eV too narrow. We have tested no fluoride, whose gap may be several eV too narrow.", "r²SCAN+U can choose the wrong magnetic order, or give one to a crystal that really has none."], "values": {"infrared_active_lines": 21, "strongest_line_cm-1": 357, "its_intensity_km_per_mol": 354, "total_intensity_km_per_mol": 2071, "highest_polar_longitudinal_frequency_cm-1": 683, "lines": [{"frequency_cm-1": 62, "symmetry": "Ag", "relative_intensity": null, "raman_active": true, "kinetic_energy": "F 100%"}, {"frequency_cm-1": 135, "symmetry": "Au (∥ b)", "relative_intensity": 1, "raman_active": false, "kinetic_energy": "Co 47%, F 44%"}, {"frequency_cm-1": 156, "symmetry": "Bu (⊥ b)", "relative_intensity": 6, "raman_active": false, "kinetic_energy": "F 70%, Co 22%"}, {"frequency_cm-1": 172, "symmetry": "Bg", "relative_intensity": null, "raman_active": true, "kinetic_energy": "F 100%"}, {"frequency_cm-1": 178, "symmetry": "Au (∥ b)", "relative_intensity": 2, "raman_active": false, "kinetic_energy": "F 63%, Co 31%"}, {"frequency_cm-1": 191, "symmetry": "Ag", "relative_intensity": null, "raman_active": true, "kinetic_energy": "F 100%"}, {"frequency_cm-1": 196, "symmetry": "Ag", "relative_intensity": null, "raman_active": true, "kinetic_energy": "F 100%"}, {"frequency_cm-1": 197, "symmetry": "Bu (⊥ b)", "relative_intensity": 18, "raman_active": false, "kinetic_energy": "Co 47%, Li 32%, F 22%"}, {"frequency_cm-1": 215, "symmetry": "Au (∥ b)", "relative_intensity": 0, "raman_active": false, "kinetic_energy": "F 50%, Co 29%, Li 20%"}, {"frequency_cm-1": 217, "symmetry": "Bg", "relative_intensity": null, "raman_active": true, "kinetic_energy": "F 100%"}, {"frequency_cm-1": 224, "symmetry": "Bu (⊥ b)", "relative_intensity": 2, "raman_active": false, "kinetic_energy": "F 65%, Li 26%"}, {"frequency_cm-1": 229, "symmetry": "Au (∥ b)", "relative_intensity": 8, "raman_active": false, "kinetic_energy": "F 63%, Co 30%"}, {"frequency_cm-1": 239, "symmetry": "Bu (⊥ b)", "relative_intensity": 31, "raman_active": false, "kinetic_energy": "F 76%, Co 19%"}, {"frequency_cm-1": 246, "symmetry": "Au (∥ b)", "relative_intensity": 49, "raman_active": false, "kinetic_energy": "Li 67%, F 31%"}, {"frequency_cm-1": 259, "symmetry": "Bu (⊥ b)", "relative_intensity": 52, "raman_active": false, "kinetic_energy": "Li 63%, F 36%"}, {"frequency_cm-1": 269, "symmetry": "Bg", "relative_intensity": null, "raman_active": true, "kinetic_energy": "F 100%"}, {"frequency_cm-1": 281, "symmetry": "Au (∥ b)", "relative_intensity": 14, "raman_active": false, "kinetic_energy": "F 73%, Li 24%"}, {"frequency_cm-1": 287, "symmetry": "Au (∥ b)", "relative_intensity": 29, "raman_active": false, "kinetic_energy": "Li 71%, F 20%"}, {"frequency_cm-1": 304, "symmetry": "Bu (⊥ b)", "relative_intensity": 37, "raman_active": false, "kinetic_energy": "Li 56%, Co 23%, F 20%"}, {"frequency_cm-1": 313, "symmetry": "Ag", "relative_intensity": null, "raman_active": true, "kinetic_energy": "F 100%"}, {"frequency_cm-1": 337, "symmetry": "Bg", "relative_intensity": null, "raman_active": true, "kinetic_energy": "F 100%"}, {"frequency_cm-1": 354, "symmetry": "Au (∥ b)", "relative_intensity": 4, "raman_active": false, "kinetic_energy": "F 50%, Co 33%, Li 17%", "motion": "stretches Co–F"}, {"frequency_cm-1": 357, "symmetry": "Bu (⊥ b)", "relative_intensity": 100, "raman_active": false, "kinetic_energy": "F 45%, Li 35%, Co 20%"}, {"frequency_cm-1": 412, "symmetry": "Bg", "relative_intensity": null, "raman_active": true, "kinetic_energy": "F 100%", "motion": "stretches Co–F"}, {"frequency_cm-1": 428, "symmetry": "Au (∥ b)", "relative_intensity": 13, "raman_active": false, "kinetic_energy": "Li 65%, Co 28%"}, {"frequency_cm-1": 430, "symmetry": "Ag", "relative_intensity": null, "raman_active": true, "kinetic_energy": "F 100%", "motion": "stretches Co–F"}, {"frequency_cm-1": 442, "symmetry": "Bu (⊥ b)", "relative_intensity": 20, "raman_active": false, "kinetic_energy": "Li 57%, Co 27%, F 16%"}, {"frequency_cm-1": 467, "symmetry": "Bu (⊥ b)", "relative_intensity": 79, "raman_active": false, "kinetic_energy": "F 87%", "motion": "stretches Co–F"}, {"frequency_cm-1": 473, "symmetry": "Au (∥ b)", "relative_intensity": 49, "raman_active": false, "kinetic_energy": "F 88%", "motion": "stretches Co–F"}, {"frequency_cm-1": 525, "symmetry": "Ag", "relative_intensity": null, "raman_active": true, "kinetic_energy": "F 100%", "motion": "stretches Co–F"}, {"frequency_cm-1": 580, "symmetry": "Bg", "relative_intensity": null, "raman_active": true, "kinetic_energy": "F 100%", "motion": "stretches Co–F"}, {"frequency_cm-1": 591, "symmetry": "Bu (⊥ b)", "relative_intensity": 53, "raman_active": false, "kinetic_energy": "F 56%, Co 37%", "motion": "stretches Co–F"}, {"frequency_cm-1": 596, "symmetry": "Au (∥ b)", "relative_intensity": 17, "raman_active": false, "kinetic_energy": "F 58%, Co 34%", "motion": "stretches Co–F"}]}, "structure": {"cell": {"a": 5.431, "b": 4.653, "c": 5.567, "beta": 114.67}, "sites": [["Li", "2a", 0, 0, 0], ["Co", "2d", 0.5, 0, 0.5], ["F", "4e", 0.1739, 0.1853, 0.3678], ["F", "4e", 0.3541, 0.7078, 0.6607]], "relaxed_in": "r²SCAN+U (U = 2.3 eV on Co)", "starting_structure": "a measured one from the Crystallography Open Database"}, "ground_state": {"method": "r²SCAN+U", "program": "dft", "energy_above_hull_meV_per_atom": 0, "magnetic_order": "antiferromagnetic"}, "notes_on_the_results": {"notes": ["The Born charges, as means over directions and each element's atoms, are 1.19 for Li, 3.22 for Co and −1.10 for F. A line's dipole needn't follow from the mean Born charges, since their principal values run from 0.87 to 1.49 for Li and from −1.99 to −0.61 for F."]}, "run_times": {"this_property": ["r²SCAN+U finite-difference Γ-point phonons with their ground state (24 atoms, 60 k-points, spin-polarised): 6.3 min on 16 vCPUs (AMD EPYC).", "r²SCAN+U single point with Berry-phase polarisation, 19 runs (24 atoms, 126 k-points, spin-polarised): 13 to 48 s each on 16 vCPUs (AMD EPYC), summing to 12 min.", "HSE06 single point (24 atoms, 18 k-points, spin-polarised): 3.4 min on 16 vCPUs (AMD EPYC).", "HSE06 DFPT permittivity and Born charges with their ground state (24 atoms, 18 k-points, further k-points of its own for the field's response, spin-polarised): 3.4 min on 32 vCPUs (AMD EPYC).", "Together these used 7.6 vCPU-hours."]}}